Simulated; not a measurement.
{"formula": "Sr4Pd3Sn", "space_group": "Pmm2", "property": "orbital make-up of the electronic states", "method": {"name": "r²SCAN, with Löwdin's projections of the states", "program": "our DFT code", "known_error": "In our tests on 61 crystals, our DFT code and VASP agreed within 0.05 eV on a centre and 1 point on a share nine times in ten, but another choice of orbitals often changes a share by 10 to 60% of itself, and typically moves a centre by 0.1 eV, or by 0.3 for an early metal's d and 0.7 for a metal's p."}, "notes": ["Our DFT code projects the states on free atoms' orbitals, made orthogonal by Löwdin's method, and our own script averages over energy, so counts and shares are approximate.", "A shell's centre is the mean energy of the middle 80% of its filled states, over all its element's atoms, and its marks are the means around their 10% and 90% points. Its count includes its share of the bonds, so a formally empty shell has one too.", "Energies are from the Fermi level, and states are counted down to −12 eV, or −17 for Sn 5s and Sn 5p. A shell may have gaps between its marks, so its centre is a mean and needn't be a level. Weight in a distant band can pull a mark far out, and the centre too.", "Densities of states are of both spins, and are converged to about 5%, except beside narrow peaks and in dips. Those at the Fermi level are averaged over about 0.1 eV, so beside a steep edge they take in its tail.", "The rest of the states lies in shells that aren't named, such as most elements' outer s, or in no orbital, as between the atoms. Most metals' empty p shells aren't projected on, so their neighbours' counts and shares take in part of that weight.", "The empty d shell of Sr is projected on for the shares, and not for the counts.", "The d shell of Sr is wide enough to take in part of the neighbours' states, so its weight at the Fermi level can be too high.", "These states are calculated without spin–orbit coupling, which would split Sn 5p."], "structure": {"cell": {"a": 4.407, "b": 4.727, "c": 11.391}, "sites": [["Sr", "1a", 0, 0, 0], ["Sr", "1b", 0, 0.5, 0.3034], ["Sr", "1c", 0.5, 0, 0.5145], ["Sr", "1d", 0.5, 0.5, 0.7758], ["Pd", "1a", 0, 0, 0.7125], ["Pd", "1b", 0, 0.5, 0.5782], ["Pd", "1c", 0.5, 0, 0.2042], ["Sn", "1d", 0.5, 0.5, 0.09]], "relaxed_in": "r²SCAN", "starting_structure": "a calculated one from the Alexandria database"}, "values": {"filled_shells": {"Pd 4d": {"electrons_per_atom": 9.7, "centre_eV": -2.52, "lower_mark_eV": -3.2, "upper_mark_eV": -1.5}, "Sn 5s": {"electrons_per_atom": 1.7, "centre_eV": -7.3, "lower_mark_eV": -7.9, "upper_mark_eV": -3.4}, "Sn 5p": {"electrons_per_atom": 3.7, "centre_eV": -1.85, "lower_mark_eV": -3.6, "upper_mark_eV": -0.3}}, "states_at_the_fermi_level_per_eV_per_atom": 0.54, "mean_states_per_eV_per_atom_in_ranges_from_the_fermi_level": {"−1.5 to 0 eV": 0.56, "−0.3 to 0 eV": 0.55, "0 to 0.3 eV": 0.5, "0 to 1.5 eV": 0.58}, "shares_at_the_fermi_level_percent": {"Sr 4d": 42, "Sn 5p": 24, "Pd 4d": 11, "the rest": 23}, "states_at_the_fermi_level_per_eV_per_atom_of_its_element": {"Sr 4d": 0.45, "Pd 4d": 0.16, "Sn 5s": 0.018, "Sn 5p": 1.05}}, "ground_state": {"method": "r²SCAN", "program": "our DFT code", "energy_above_hull_meV_per_atom": 78, "magnetic_order": "none"}, "notes_on_the_results": {"notes": ["Within 1.5 eV of the Fermi level the density of states, per eV and atom and averaged over about 0.1 eV, is highest (1.06) at the lower end of that range. Within 1.5 eV of the Fermi level it is lowest (0.35) at +0.30 eV."]}, "run_times": {"this_property": ["Our DFT code, r²SCAN single point with density of states, 2 runs (8 atoms, 192 k-points, 1,260-point k-mesh for the density of states): 43 to 51 s each on 16 vCPUs (AMD EPYC).", "Of these, the runs added for the analysis of the shells (methods run: r²SCAN) used 14 vCPU-minutes.", "Of these, the runs added for the analysis of the Fermi level (methods run: r²SCAN) used 11 vCPU-minutes.", "A calculation may also rest on runs that weren't added for it."]}}